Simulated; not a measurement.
{"series": "Displacing B, bonded to 4 N, in BN (zinc blende structure)", "what_changes": "the kick's direction (indexed in cubic axes)", "about": "These values are gathered from the members' own records, and the series may have further members that aren't given here. A pair of members is compared in the methods that have both. The methods disagree on it if two put it in opposite orders, each by more than any stated margin, and it's otherwise too close to tell if one is within that margin. Signs are counted likewise. A percentage is null where the mean size is within the margin. Agreement between methods doesn't show that they're right.", "quantities": [{"quantity": "the threshold displacement energy for any lasting damage, in eV", "methods_and_checks": ["Molecular dynamics in r²SCAN, in VASP, from rest, in cells of about 140 to 200 atoms. The damage may be among any of the crystal's elements, and not only the struck one. In tetrahedral semiconductors this method passed its check against measurements. It sets r²SCAN's least threshold for a vacancy and an interstitial, over 10 to 16 directions, against one study's least threshold for each atom, as measured by irradiation with electrons: Si in Si, 10.4 against 12.9 eV (−19%, Loferski and Rappaport, Phys. Rev. 111, 432 (1958)); Ge in Ge, 9.52 against 14.5 eV (−34%, Loferski and Rappaport, Phys. Rev. 111, 432 (1958)); C in diamond, 31.1 against 35 eV (−11%, Phys. Rev. B 14, 3690 (1976)); C in SiC (3C), 18 against 21 eV (−14%, Limoge, C. R. Physique 9, 370 (2008)); As in GaAs, 10.4 against 10 eV (+4%, Barry et al., IEEE Trans. Nucl. Sci. 37, 1726 (1990)); P in InP, 10.4 against 8 eV (+30%, Massarani and Bourgoin, Phys. Rev. B 34, 2470 (1986)); Ga in GaN, 23.7 against 19 eV (+25%, IEEE Trans. Nucl. Sci. (2002)). The median error is 19%, against a pass mark of 25%. Of the 13 pairs whose measured values differ by a factor of 1.5 or more, 11 are in the right order, against a mark of 80%, and the error in their log ratios is 32% of those ratios' size, against a mark of 50%. Our rule for an empty site was changed after InP's first results had been seen. That is 7 of the 14 atoms that were planned, and the rest were left out for their cost and their little use in chips. Indium in InP wasn't among them, as its two measurements disagree (3 to 4 eV, and 6.7), but our 10.4 eV is at least 55% over both, and with 6.7 the pairs' order would just miss its mark. Our damage may be among any element and has to last only a picosecond or less, whereas a measurement is put down to one element, and sees only defects that last far longer."], "members": [{"member": "about 3° off [1 0 0], 53° from pointing at a bonded neighbour", "r²SCAN": 34.2}, {"member": "about 3° off [1 1 1], 3° from pointing at a bonded neighbour", "note": "The site that is emptied is one of N.", "r²SCAN": 37.4, "RPBE": 34.2}, {"member": "about 3° off [−1 −1 −1], 68° from pointing at a bonded neighbour", "r²SCAN": 59.0, "RPBE": 53.8}, {"member": "about 3° off [1 1 0], 38° from pointing at a bonded neighbour", "note": "The site that is emptied is one of N. In this direction the damage was watched three times as long as in others, since that of one kick had healed, or seemed to change, after the usual time.", "r²SCAN": 84.8}, {"member": "random direction 1, along [−1 1 0.2], 43° from pointing at a bonded neighbour", "note": "The site that is emptied is one of N.", "r²SCAN": 112.0}, {"member": "random direction 2, along [−1 0.15 0.55], 46° from pointing at a bonded neighbour", "note": "The site that is emptied is one of N.", "r²SCAN": 93.0}, {"member": "random direction 3, along [−1 −0.72 0.65], 11° from pointing at a bonded neighbour", "note": "The site that is emptied is one of N.", "r²SCAN": 34.2}, {"member": "random direction 4, along [0.34 0.92 −1], 49° from pointing at a bonded neighbour", "r²SCAN": 70.8, "RPBE": 64.5}, {"member": "random direction 5, along [0.27 −0.77 1], 48° from pointing at a bonded neighbour", "r²SCAN": 112.0}, {"member": "random direction 6, along [1 1 0.17], 28° from pointing at a bonded neighbour", "note": "In this direction the damage was watched three times as long as in others, since that of one kick had healed, or seemed to change, after the usual time. The damage at 39.1 eV lies in a narrow window, since the next stronger kick that was tried, 42.8 eV, left none.", "r²SCAN": 37.4}], "agreement": {"margin": 1.0, "RPBE against r²SCAN": {"on_each_member's_sign": {"agree": 3, "disagree": 0}, "on_each_pair's_order": {"agree": 3, "disagree": 0}, "mean_difference": -4.9, "mean_absolute_difference_as_percent_of_the_mean_size": 8.8, "mean_absolute_difference_in_changes_between_members_as_percent_of_their_mean_size": 9.3}}}, {"quantity": "the threshold displacement energy for a vacancy and an interstitial, in eV", "methods_and_checks": ["Molecular dynamics in r²SCAN, in VASP, from rest, in cells of about 140 to 200 atoms. The damage may be among any of the crystal's elements, and not only the struck one. In tetrahedral semiconductors this method passed its check against measurements. It sets r²SCAN's least threshold for a vacancy and an interstitial, over 10 to 16 directions, against one study's least threshold for each atom, as measured by irradiation with electrons: Si in Si, 10.4 against 12.9 eV (−19%, Loferski and Rappaport, Phys. Rev. 111, 432 (1958)); Ge in Ge, 9.52 against 14.5 eV (−34%, Loferski and Rappaport, Phys. Rev. 111, 432 (1958)); C in diamond, 31.1 against 35 eV (−11%, Phys. Rev. B 14, 3690 (1976)); C in SiC (3C), 18 against 21 eV (−14%, Limoge, C. R. Physique 9, 370 (2008)); As in GaAs, 10.4 against 10 eV (+4%, Barry et al., IEEE Trans. Nucl. Sci. 37, 1726 (1990)); P in InP, 10.4 against 8 eV (+30%, Massarani and Bourgoin, Phys. Rev. B 34, 2470 (1986)); Ga in GaN, 23.7 against 19 eV (+25%, IEEE Trans. Nucl. Sci. (2002)). The median error is 19%, against a pass mark of 25%. Of the 13 pairs whose measured values differ by a factor of 1.5 or more, 11 are in the right order, against a mark of 80%, and the error in their log ratios is 32% of those ratios' size, against a mark of 50%. Our rule for an empty site was changed after InP's first results had been seen. That is 7 of the 14 atoms that were planned, and the rest were left out for their cost and their little use in chips. Indium in InP wasn't among them, as its two measurements disagree (3 to 4 eV, and 6.7), but our 10.4 eV is at least 55% over both, and with 6.7 the pairs' order would just miss its mark. Our damage may be among any element and has to last only a picosecond or less, whereas a measurement is put down to one element, and sees only defects that last far longer."], "members": [{"member": "about 3° off [1 0 0], 53° from pointing at a bonded neighbour", "r²SCAN": 34.2}, {"member": "about 3° off [1 1 1], 3° from pointing at a bonded neighbour", "note": "The site that is emptied is one of N.", "r²SCAN": 37.4}, {"member": "about 3° off [−1 −1 −1], 68° from pointing at a bonded neighbour", "r²SCAN": 59.0}, {"member": "about 3° off [1 1 0], 38° from pointing at a bonded neighbour", "note": "The site that is emptied is one of N. In this direction the damage was watched three times as long as in others, since that of one kick had healed, or seemed to change, after the usual time.", "r²SCAN": 84.8}, {"member": "random direction 1, along [−1 1 0.2], 43° from pointing at a bonded neighbour", "note": "The site that is emptied is one of N.", "r²SCAN": 112.0}, {"member": "random direction 2, along [−1 0.15 0.55], 46° from pointing at a bonded neighbour", "note": "The site that is emptied is one of N.", "r²SCAN": 93.0}, {"member": "random direction 3, along [−1 −0.72 0.65], 11° from pointing at a bonded neighbour", "note": "The site that is emptied is one of N.", "r²SCAN": 34.2}, {"member": "random direction 4, along [0.34 0.92 −1], 49° from pointing at a bonded neighbour", "r²SCAN": 70.8}, {"member": "random direction 5, along [0.27 −0.77 1], 48° from pointing at a bonded neighbour", "r²SCAN": 112.0}, {"member": "random direction 6, along [1 1 0.17], 28° from pointing at a bonded neighbour", "note": "In this direction the damage was watched three times as long as in others, since that of one kick had healed, or seemed to change, after the usual time. The damage at 39.1 eV lies in a narrow window, since the next stronger kick that was tried, 42.8 eV, left none.", "r²SCAN": 37.4}]}, {"quantity": "the energy stored in the relaxed damage that the weakest damaging kick leaves, in eV", "methods_and_checks": ["Single points in VASP, without spin, on the damage that r²SCAN's molecular dynamics left, relaxed in r²SCAN. The members' damage may be of different kinds. These energies haven't been checked against measurements."], "members": [{"member": "about 3° off [1 0 0], 53° from pointing at a bonded neighbour", "r²SCAN": 15.49, "PBEsol": 15.42, "RPBE": 15.45, "HSE06": 15.81}, {"member": "about 3° off [1 1 1], 3° from pointing at a bonded neighbour", "note": "The site that is emptied is one of N.", "r²SCAN": 14.63, "PBEsol": 13.96, "RPBE": 14.38, "HSE06": 14.51}, {"member": "about 3° off [−1 −1 −1], 68° from pointing at a bonded neighbour", "r²SCAN": 14.18, "PBEsol": 14.06, "RPBE": 14.1, "HSE06": 14.43}, {"member": "about 3° off [1 1 0], 38° from pointing at a bonded neighbour", "note": "The site that is emptied is one of N. In this direction the damage was watched three times as long as in others, since that of one kick had healed, or seemed to change, after the usual time.", "r²SCAN": 14.63, "PBEsol": 13.95, "RPBE": 14.36, "HSE06": 14.51}, {"member": "random direction 1, along [−1 1 0.2], 43° from pointing at a bonded neighbour", "note": "The site that is emptied is one of N.", "r²SCAN": 30.17, "PBEsol": 28.96, "RPBE": 29.77, "HSE06": 30.1}, {"member": "random direction 2, along [−1 0.15 0.55], 46° from pointing at a bonded neighbour", "note": "The site that is emptied is one of N.", "r²SCAN": 15.46, "PBEsol": 14.86, "RPBE": 15.28, "HSE06": 15.41}, {"member": "random direction 3, along [−1 −0.72 0.65], 11° from pointing at a bonded neighbour", "note": "The site that is emptied is one of N.", "r²SCAN": 14.59, "PBEsol": 13.91, "RPBE": 14.33, "HSE06": 14.47}, {"member": "random direction 4, along [0.34 0.92 −1], 49° from pointing at a bonded neighbour", "r²SCAN": 14.16, "PBEsol": 14.04, "RPBE": 14.09, "HSE06": 14.42}, {"member": "random direction 5, along [0.27 −0.77 1], 48° from pointing at a bonded neighbour", "r²SCAN": 15.5, "PBEsol": 15.44, "RPBE": 15.47, "HSE06": 15.84}, {"member": "random direction 6, along [1 1 0.17], 28° from pointing at a bonded neighbour", "note": "In this direction the damage was watched three times as long as in others, since that of one kick had healed, or seemed to change, after the usual time. The damage at 39.1 eV lies in a narrow window, since the next stronger kick that was tried, 42.8 eV, left none.", "r²SCAN": 14.17, "PBEsol": 14.05, "RPBE": 14.09, "HSE06": 14.42}], "agreement": {"margin": 0.2, "all methods": {"on_each_member's_sign": {"agree": 10, "disagree": 0}, "on_each_pair's_order": {"agree": 27, "disagree": 0, "too_close_to_tell": 18}}, "PBEsol against r²SCAN": {"on_each_member's_sign": {"agree": 10, "disagree": 0}, "on_each_pair's_order": {"agree": 27, "disagree": 0, "too_close_to_tell": 18}, "mean_difference": -0.433, "mean_absolute_difference_as_percent_of_the_mean_size": 2.7, "mean_absolute_difference_in_changes_between_members_as_percent_of_their_mean_size": 12.0}, "RPBE against r²SCAN": {"on_each_member's_sign": {"agree": 10, "disagree": 0}, "on_each_pair's_order": {"agree": 36, "disagree": 0, "too_close_to_tell": 9}, "mean_difference": -0.166, "mean_absolute_difference_as_percent_of_the_mean_size": 1.0, "mean_absolute_difference_in_changes_between_members_as_percent_of_their_mean_size": 4.0}, "HSE06 against r²SCAN": {"on_each_member's_sign": {"agree": 10, "disagree": 0}, "on_each_pair's_order": {"agree": 27, "disagree": 0, "too_close_to_tell": 18}, "mean_difference": 0.094, "mean_absolute_difference_as_percent_of_the_mean_size": 1.2, "mean_absolute_difference_in_changes_between_members_as_percent_of_their_mean_size": 6.4}}}]}